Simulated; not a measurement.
{"formula": "CaPtO3", "space_group": "Cmcm", "property": "relaxed structure and ground state", "method": {"name": "vdW-DF2", "program": "VASP 6.6.1", "in_general": "The crystal is relaxed with density functional theory in VASP, a plane-wave PAW code, using vdW-DF2, a nonlocal van der Waals functional, with spin. DFT starts from a learned potential's guess (PET-MAD or PET-OMat) where that lies near the starting structure, and from the starting structure too where the guess goes far. A few collinear magnetic orders are tried wherever a moment survives, and the relaxation keeps the starting symmetry unless such an order lowers it. All this is at 0 K, for perfectly ordered crystals, without zero-point energy, spin–orbit coupling or a Hubbard U. VASP gives the energies, forces and stresses, and our own optimiser moves the atoms and the cell, with the stress corrected for the finite cutoff."}, "structure": {"cell": {"a": 3.243, "b": 10.172, "c": 7.552}, "sites": [["Ca", "4c", 0, 0.2518, 0.25], ["Pt", "4a", 0, 0, 0], ["O", "4c", 0, 0.9141, 0.25], ["O", "8f", 0, 0.3702, 0.5479]], "relaxed_in": "vdW-DF2", "starting_structure": "a measured one from the Crystallography Open Database", "before_relaxation": {"space_group": "Cmcm", "cell": {"a": 3.126, "b": 9.92, "c": 7.351}, "sites": [["Ca", "4c", 0, 0.25, 0.25], ["Pt", "4a", 0, 0, 0], ["O", "4c", 0, 0.9253, 0.25], ["O", "8f", 0, 0.377, 0.5451]]}}, "values": {"volume_Å3_per_atom": 12.46, "density_g_per_cm3": 7.55, "formation_energy_eV_per_atom": -1.901, "band_gap_eV": 1.14, "least_direct_gap_eV": 1.23, "magnetic_order": "none"}, "measured": ["Measured at an unlisted temperature: a = 3.126 Å, b = 9.920 Å and c = 7.351 Å (Ohgushi et al., Physics and Chemistry of Minerals, 2008; COD 9010961). That crystal was made under high pressure. The relaxed volume is 9.3% larger. In the measured cell, the relaxed fractional coordinates put every atom within 0.12 Å of its measured place."], "notes_on_the_results": {"notes": ["Relaxed CaPtO₃: space group Cmcm, 10 atoms in the primitive cell, 12.46 Å³ per atom, 7.55 g/cm³", "Neighbours: Ca has 8 O (2 at 2.31 and 6 at 2.55 Å). Pt has 6 O (2 at 2.08 and 4 at 2.12 Å) [PtO₆ octahedron, angles 80 to 100°]. O1 has 2 Pt at 2.08 Å (130° apart) and 2 Ca at 2.31 Å. O2 has 2 Pt at 2.12 Å (100° apart) and 3 Ca at 2.55 Å. The shortest Ca–Pt distance is 3.18 Å, Ca–Ca 3.24 Å and Pt–Pt 3.24 Å.", "Formation energy: −1.901 eV per atom, from fcc Ca (space group Fm-3m), fcc Pt (space group Fm-3m) and O₂ molecules.", "Magnetism: no moments survive from a start with parallel spins.", "Band gap (vdW-DF2): 1.14 eV, indirect, from a point near k = (0, 0.44, 0) to a point near k = (0.34, 1, 0.33). The least direct gap is 1.23 eV, at a point near k = (0.36, 1, 0). Here k is in the reciprocal axes of the conventional cell."]}, "run_times": {"this_calculation": ["VASP, vdW-DF2 single point, 2 runs (10 atoms): 46 s (48 k-points, spin-polarised, light settings) and 88 s (162 k-points) on 16 vCPUs.", "The learned potential PET-OMat, finite-difference Hessian to precondition DFT's relaxation (10 atoms): 7 s on 4 vCPUs (Intel Xeon).", "VASP, vdW-DF2 relaxation (10 atoms, 48 k-points, 4 steps): 2.1 min on 16 vCPUs (AMD EPYC).", "VASP, vdW-DF2 single point with band energies (10 atoms, 80 k-points, bands at 142 k-points): 1.7 min on 16 vCPUs (Intel Xeon).", "Together these used 98 vCPU-minutes."]}}